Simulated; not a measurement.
{"formula": "KMnIrP2", "space_group": "I-4m2", "property": "magnetic ground state among collinear orders", "method": {"name": "r²SCAN", "program": "dft", "known_error": "On metals of V to Ni other than oxides and halides in our tests, it told rightly whether a magnet has a net moment or is an antiferromagnet in 82 of 96, made strong magnets' net moments 14% too large on average, and gave moments to 13 of 22 that have no magnetic order. Its competing phases and elements may have used any of our builds. Put on one zero, their energies agreed within 0.13 meV per atom in nine of ten, but about one magnetic run in fifty ended in another state."}, "notes": ["The moments are spins alone, and a site's is that within a sphere whose radius is about 0.4 of its atom's shortest bond.", "The values with spin–orbit coupling rest on a further run, with no atom moved and the spins started along c. All the others leave it out.", "Moments that are too large can reverse the polarisation's sign, as they do in iron.", "In our tests r²SCAN made most magnetic metals' net moments too large, a few by over half. A weak moment can be several times too large, and even a large one may not be real."], "caution": "Some of these results are doubtful; see the notes after them.", "structure": {"cell": {"a": 3.841, "c": 13.446}, "sites": [["K", "2a", 0, 0, 0], ["Mn", "2c", 0, 0.5, 0.25], ["Ir", "2d", 0, 0.5, 0.75], ["P", "4e", 0, 0, 0.3484]], "relaxed_in": "r²SCAN", "starting_structure": "a calculated one from the Open Quantum Materials Database"}, "values": {"magnetic_order": "ferromagnetic", "kind_of_order_is_decided_in_this_method": true, "net_moment_μB_per_formula_unit": 1.91, "magnetisation_T": 0.22, "site_moments_μB": {"Mn": 2.59, "Ir": -0.28, "P": -0.13}, "spin_polarisation_at_fermi_level_percent": -19, "with_spin_orbit": {"sizes_of_spin_moments_μB": {"Mn": 2.61, "Ir": 0.27}, "net_spin_moment_μB_per_formula_unit": 1.96}, "without_it_on_the_same_k_points": {"sizes_of_spin_moments_μB": {"Mn": 2.6, "Ir": 0.28}, "net_spin_moment_μB_per_formula_unit": 1.92}, "list_of_orders": [{"order": "parallel spins", "energy_meV_per_magnetic_atom": 0}, {"order": "spins opposed in none of the Mn–Mn pairs at 3.84 Å and all at 7.25 Å", "energy_meV_per_magnetic_atom": 9.8}, {"order": "spins opposed in 1/4 of the Mn–Mn pairs at 3.84 Å and 1/4 at 7.25 Å", "energy_meV_per_magnetic_atom": 55}, {"order": "spins opposed in half of the Mn–Mn pairs at 3.84 Å and half at 7.25 Å", "energy_meV_per_magnetic_atom": 133}, {"order": "spins opposed in all of the Mn–Mn pairs at 3.84 Å and half at 7.25 Å", "energy_meV_per_magnetic_atom": 187}]}, "ground_state": {"method": "r²SCAN", "program": "dft", "energy_above_hull_meV_per_atom": 50}, "notes_on_the_results": {"notes": ["By their coarse meshes of k-points, the list's energies can be several meV off.", "The polarisation is averaged over about 0.1 eV, and is negative since it favours the minority spin.", "The opposed moments on Ir are too small to count in the order's name, and over 0.5 μB they would make it ferrimagnetic.", "This is the lowest state found from ten collinear starts. The list's distances and energies, per Mn, are from rougher runs with fewer k-points, on the structure relaxed from parallel spins. With the full k-points, and relaxed only where that promised a gain, the best other state lies 6.5 meV per Mn higher. The list leaves out the state without moments, which lies at +738."]}}